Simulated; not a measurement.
{"step": "CH3NH* → CH3* + NH*", "face": "ScSi(010)", "about": "Part of a network of reactions for the thermal atomic layer deposition of ScSi on itself. The slab was cut from the crystal at rev-vdW-DF2's lattice (a = 3.975, b = 9.870, c = 3.658 Å), and is 7.6 Å thick, with its lowest 50% of atoms held and Sc and Si outermost. In rev-vdW-DF2 it had the lowest surface energy of 26 endings of 9 low-index faces that aren't polar, each in its smallest cell, at chemical potentials midway between those of the film's equilibria with its two neighbouring solids. In rev-vdW-DF2's tests of this slab with Cl, CO and an adatom, a finer k-mesh than the energies' moved an energy of adsorption by up to 0.01 eV (0.6%), a wider cell (where the site was the same) by 0.007 eV (0.3%), and more held layers by 0.02 eV (1.1%), where the percentages are of those energies' mean size. Its low work function can bring the program's warning of density in the vacuum, but 7.5 Å more vacuum moved the energies of HN(CH₃)₂, CH₃ and Br by at most 0.001 eV (0.1% of their binding).", "method": "Plane-wave PAW DFT in our DFT code. rev-vdW-DF2 made the structures and vibrations, from starts that learned potentials proposed, and r²SCAN+rVV10, optB88-vdW and RPBE are single points on those structures. optB88-vdW is close kin to rev-vdW-DF2, so their agreement shows little, and RPBE has no dispersion, so it binds large fragments too weakly. A star marks what is adsorbed. Each fragment is alone in its cell on a clean face, where a film that grows is crowded and rough. Energies are electronic, with no zero-point energy unless they say so. The slab is Sc32Si32, with its lowest 32 atoms held, in a cell of 1.16 nm² by 25 Å, with a dipole correction. Its k-mesh is 2×2 shifted for structures and 3×3 for energies, which are extrapolated from a Gaussian smearing of 0.2 eV. Each energy had a search for lower electronic states. rev-vdW-DF2's also tested for a magnet, and the other methods have spin only where it found one. Wavenumbers are with the slab held still, so by the reduced mass the stretch of a bond to one of its atoms is too low, by up to about half where that atom is much the lighter. Reactants and products are each at their lowest found, and apart, from runs that aren't among those timed here. Atoms count as bonded within 1.22 times the sum of their covalent radii plus 0.1 Å, and hollows of different stacking aren't told apart.", "search": "The learned potential PET-MAD began 18 scans and 40 guesses with the bonds half made, and refined the lowest, which it also tried at 24 other places. Another learned potential climbed from 32 copies of the lowest tops. DFT tried 3 of the lowest paths, and a lower one may exist. Moves between sites and conformers are taken to be faster than the step. One calculator jumped between all these structures, which is the likely cause of any warning on its trajectory's energy.", "known_errors": ["Against 15 barriers of small molecules on Ru, Rh, Ir and NiAl, derived from measurements (three are those of functionals that match molecular beams, one of them RPBE), the mean absolute error was 0.41 eV (46% of the mean size) in rev-vdW-DF2, 0.50 (55%) in r²SCAN+rVV10, 0.35 (39%) in optB88-vdW and 0.16 (18%) in RPBE. On average rev-vdW-DF2 put the 7 from the gas 0.56 eV (77%) too low, the 5 splittings on the surface 0.29 eV (31%) too low and the 3 recombinations 0.28 eV (22%) too high. In rev-vdW-DF2, 29 differences between them of over 0.2 eV (0.87 on average) were 58% off, and 86% had the right sign. So rev-vdW-DF2 missed our pass mark (0.2 eV and 25%, with differences under 50% off and 85% right in sign). RPBE met it. Trends between faces are barely tested. No measured case had a halogen, a precursor or a large ligand, or was on Mo or a silicide.", "A random 162 steps were searched again on PET-MAD alone, about three times as hard and from another seed. In rev-vdW-DF2 its top was over 0.1 eV lower (about 14% of a typical barrier) in 24, and that much higher in 11. Only 10 of the lower ones were converged saddles that lead to the products, and those were at most 0.5 eV lower.", "As a test of the program alone, VASP made r²SCAN+rVV10 single points on the same structures for 1099 steps of smaller fragments without spin. Its barriers differed from our DFT code's by a mean 0.004 eV (0.6% of their mean size), and by at most 0.03."], "outcome": "The top is a saddle that was converged on DFT's forces, with a negative curvature along its mode. DFT relaxations from its two sides gave the structures before and after it. Those could stop at 0.05 eV/Å, so either may be a shelf and no true minimum.", "top_above_the_reactants_eV": {"rev-vdW-DF2": 1.82, "r²SCAN+rVV10": 1.97, "optB88-vdW": 1.82, "RPBE": 1.94, "range": "0.15 eV, 8% of their mean size (0.15 eV without RPBE)"}, "reaction_energy_eV": {"rev-vdW-DF2": 0.0, "r²SCAN+rVV10": -0.02, "optB88-vdW": -0.02, "RPBE": 0.17, "range": "0.19 eV, of values near zero (0.02 eV without RPBE)", "signs": "too near zero to tell"}, "rates": {"about": "By transition-state theory, at kT/h over the highest in free energy of the top and the two sides, with no tunnelling, diffusion or count of equivalent paths. Where two fragments meet, a constant is per site, and is to be multiplied by both coverages. The adsorbate's atoms vibrate harmonically on a rigid slab, with imaginary modes and those under 50 cm⁻¹ raised to that, which understates the entropy of what is loosely bound.", "°C": [200, 300, 400], "forward": {"rev-vdW-DF2_zero_point_change_to_the_top_eV": -0.15, "rev-vdW-DF2_prefactor_over_the_top_at_300_°C_per_s": "1.7e+13", "log10_rate_constant_per_s": {"rev-vdW-DF2": [-4.6, -1.4, 0.8], "r²SCAN+rVV10": [-6.3, -2.8, -0.3], "optB88-vdW": [-4.7, -1.4, 0.8], "RPBE": [-5.9, -2.5, -0.1], "range": [1.7, 1.4, 1.1], "range_without_RPBE": [1.7, 1.4, 1.1]}}, "backward": {"rev-vdW-DF2_zero_point_change_to_the_top_eV": 0.0, "rev-vdW-DF2_prefactor_over_the_top_at_300_°C_per_s": "1.9e+13", "log10_rate_constant_per_s": {"rev-vdW-DF2": [-6.1, -2.7, -0.3], "r²SCAN+rVV10": [-8.0, -4.2, -1.6], "optB88-vdW": [-6.3, -2.9, -0.4], "RPBE": [-5.6, -2.3, 0.1], "range": [2.4, 1.9, 1.7], "range_without_RPBE": [1.9, 1.5, 1.3]}}}, "in_rev-vdW-DF2": {"apart": {"CH3NH*": "N to 2 Sc", "CH3*": "C to 2 Sc", "NH*": "N to 2 Sc and 1 Si"}, "along_the_path": {"before": {"eV_against_the_top_on_the_structures_mesh": -1.81, "parting_C1–N5_Å": 1.48, "bonded": "N to 2 Sc"}, "top": {"eV_against_the_top_on_the_structures_mesh": 0.0, "parting_C1–N5_Å": 2.16, "bonded": "C to 1 Sc; N to 2 Sc and 1 Si"}, "after": {"eV_against_the_top_on_the_structures_mesh": -1.68, "parting_C1–N5_Å": 3.85, "bonded": "C to 2 Sc; N to 2 Sc and 1 Si"}}, "at_the_top": {"bonds_to_the_slab_Å": {"C1–Sc(s)": [2.57], "N5–Sc(s)": [2.09, 2.23], "N5–Si(s)": [2.19]}, "own_bonds_Å": {"C1–H2": 1.09, "C1–H3": 1.11, "C1–H4": 1.09, "N5–H6": 1.02}, "bader_charge_e": -1.14, "bader_charges_e": {"C1": -0.2, "H2": 0.01, "H3": -0.04, "H4": -0.0, "N5": -1.25, "H6": 0.34}, "work_function_eV": {"clean": 2.93, "with_it": 3.08}, "d_band_centre_of_the_bonded_atoms_when_clean_eV": 1.38, "largest_move_of_a_slab_atom_Å": 0.23, "wavenumbers_cm-1": "512i 74 98 135 235 303 429 565 582 616 898 979 1353 1384 2877 3044 3124 3398", "structure_Å": "C1 0.00 0.00 2.62; H2 -0.11 -1.05 2.88; H3 1.04 0.22 2.29; H4 -0.33 0.69 3.40; N5 -1.69 0.12 1.28; H6 -2.22 0.60 2.01; Sc(s) -0.05 0.79 0.18; Si(s) -2.71 0.94 -0.47; Sc(s) -2.34 -1.67 0.11"}}, "run_times": ["a search for a fragment's poses with the learned potential PET-MAD (70 atoms): 139 s on 16 vCPUs (AMD EPYC).", "a search for a step's saddles with the learned potential PET-MAD (70 atoms): 747 s on 16 vCPUs (AMD EPYC).", "rev-vdW-DF2 search for a saddle and its ends in our DFT code, with the learned potential PET-MAD choosing the steps (70 atoms): 654 s on 16 vCPUs (AMD EPYC).", "rev-vdW-DF2 relaxation of a slab in our DFT code (64 atoms): 66 s on 16 vCPUs (Intel Xeon).", "rev-vdW-DF2 single point on a slab in our DFT code, with a search for lower electronic states, 3 runs (64 to 70 atoms): 26 to 420 s each on 16 vCPUs (AMD EPYC, Intel Xeon).", "r²SCAN+rVV10 single point on a slab in our DFT code, with a search for lower electronic states, 2 runs (64 to 70 atoms): 99 to 223 s each on 16 vCPUs (AMD EPYC, Intel Xeon).", "optB88-vdW single point on a slab in our DFT code, with a search for lower electronic states, 2 runs (64 to 70 atoms): 34 to 68 s each on 16 vCPUs (AMD EPYC, Intel Xeon).", "RPBE single point on a slab in our DFT code, with a search for lower electronic states, 2 runs (64 to 70 atoms): 42 to 48 s each on 16 vCPUs (AMD EPYC, Intel Xeon).", "searches for saddles and their ends with a learned potential, and not DFT (70 atoms): 20 s on one shared H100.", "rev-vdW-DF2 force constants of an adsorbate by finite differences in our DFT code (70 atoms): 491 s on 16 vCPUs (AMD EPYC)."]}